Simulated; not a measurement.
{"formula": "Fe2Ni3Ir5", "space_group": "C2/m", "property": "altermagnetism and spin splitting", "method": {"name": "r²SCAN", "program": "dft", "known_error": "Its classing of a given order agreed with a second analysis for all 137 antiferromagnets in our tests, so it is as sure as the calculated order and structure."}, "notes": ["The values leave out spin–orbit coupling.", "The remaining notes are on the crystal's structure and ground state.", "r²SCAN puts the magnetic metals Cr, Fe and Co too low in energy beside many of their compounds, so one that has been made can seem unstable, most of all where that element is among its competing phases.", "r²SCAN can give a metal moments that are too large, or that the real one lacks, and can choose the wrong order."], "values": {"is_altermagnet": false, "largest_spin_moment_within_a_sphere_μB": 3.19}, "structure": {"cell": {"a": 8.304, "b": 3.651, "c": 8.437, "beta": 90.76}, "sites": [["Fe", "4i", 0.1945, 0, 0.3968], ["Ni", "2a", 0, 0, 0], ["Ni", "4i", 0.1058, 0, 0.696], ["Ir", "2d", 0, 0.5, 0.5], ["Ir", "4i", 0.299, 0, 0.105], ["Ir", "4i", 0.4045, 0, 0.7981]], "relaxed_in": "r²SCAN", "starting_structure": "a calculated one from the Alexandria database"}, "ground_state": {"method": "r²SCAN", "program": "dft", "energy_above_hull_meV_per_atom": 31, "magnetic_order": "antiferromagnetic"}, "notes_on_the_results": {"notes": ["In the calculated order, spins are parallel out to 3.65 Å, and opposed in all of the Fe–Fe pairs at 3.69 Å and in all of the Fe–Ni1 pairs at 3.70 Å. That leaves out the Ni atoms with smaller moments. An element's sites are numbered as they come in the structure. The real crystal's pattern can be another.", "It isn't an altermagnet, since a translation takes one spin's atoms to the other's, which makes the two spins' bands the same at every k-point. None of the orders that were searched is one."]}}